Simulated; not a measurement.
{"kind": "a ferroelectric domain wall's energy and its barrier to moving", "material": "Hf₀.₅Zr₀.₅O₂ (ordered, in planes that alternate along c)", "phase": "the polar orthorhombic phase (Pca2₁), with its long axis a, its polar and spacer layers of oxygen stacked along b, and its polar axis c. Its non-polar parent is taken as the cubic fluorite", "condition": "a bulk crystal strained across its polar axis, by +2% in both directions, with c relaxed, as in a film", "wall": "180° wall on (010), with the tetragonal pattern kept and the polar layers in register", "domains": "B is A under the operation (−a,b,−c) about a cation's site of the cubic fluorite. The tetragonal pattern is the oxygen columns' alternating shift along a.", "route": "As the wall moves, each oxygen stays within its own tetrahedron of cations.", "method": "Plane-wave PAW DFT at 0 K, with no applied field and no zero-point energy, in our DFT code, whose builds are named with the runs below. The main method is r²SCAN+rVV10, on whose forces the structures were relaxed. The periodic cell has 132 sites and two walls, and is 57 Å long. Its first two vectors are the single domain's, and its third was free, under that domain's own stress, so that the energies are enthalpies. The two domains were joined at a plane and relaxed, from 1 start. The learned potential PET-MAD then relaxed 15 shaken or shifted copies of one wall, and DFT tried 1 of the other forms that it found. Each of the three relaxing functionals later began again from HfO₂'s form at a biaxial strain of +2%, whose domains have slid past each other along y. Where that ended lower, with a slide at the wall of 0.4 Å in r²SCAN+rVV10, 0.4 Å in r²SCAN and 0.4 Å in PBEsol, that form, and a band that began from HfO₂'s, replace the first ones. The step is a climbing elastic band of 9 images, on which one wall moves by 5.14 Å to its next like place, everywhere at once. PET-MAD relaxed 4 starting paths, and DFT 1 of them, with steps that the potential proposed. For those starts and steps, a rough term for long-range electric fields was added to the potential. All that was done again in r²SCAN and PBEsol, each from its own relaxed crystal. The values in LDA and HSE06 are single points on the main method's structures, stretched to each one's own lattice, which tend to agree better than separate relaxations would. At this wall the LDA can favour the form halfway through a step, where it usually has no point. So its barriers, which count from a band's ends, can lie far under its highest climbs, as they did by 21 to 69% in three alloys that are rich in Zr. Our DFT code's energies are on a 4×4×1 k-mesh through Γ, where the relaxations had it shifted, at a cutoff of 540 eV (510 in HSE06). Its search for lower electronic states was on for each of those points, which were closed shells, without spin. A real wall moves far more easily, by small nuclei and with the help of heat.", "numerical_checks": "In a few early wurtzites and PbTiO₃, VASP's wall energies and barriers on the same structures lay within 3% of these. In 19 walls a search three times as wide changed no energy by over 0.1%, and lowered no barrier by over 3.4 mJ/m² (7%). In short cells of 17 wurtzites and PbTiO₃ the RPA's wall energies lay 3 to 14% over r²SCAN's, and its barriers within 9%. In AgI, CuI and CuBr its energies were 25 to 290% higher, and its barriers up to 41%. In nine fluorites its energies lay within 3%, but for the Pbca wall's, which were about 10 mJ/m² (35 to 71%) lower, and its barriers were up to 54% higher. In longer cells GaN's values moved by under 1%, and the energy and barrier of PbTiO₃'s 90° wall by 1.5 and 11%.", "series": ["The 180° wall on (010), with the tetragonal pattern kept and the polar layers in register, moving so that each oxygen stays within its own tetrahedron of cations, in bulk Hf₀.₅Zr₀.₅O₂ (ordered, in planes that alternate along c) that is strained across its polar axis, changing the biaxial strain"], "lab_check": "No measured wall energy, barrier or binding energy was found for HfO₂ or ZrO₂, so these values are unchecked. Of the first twelve 180° walls calculated in Hf₀.₅Zr₀.₅O₂, the main method's lowest is the one that is locally Pbca, which is the one that has been imaged (PMC8814215). That is a weak test, since earlier calculations agree. A preprint's line scans find more La at two of HfO₂'s walls than in the domains (arXiv:2603.15041), and our mark, set beforehand, was that La paired with a vacancy binds by over 0.05 eV at more than half of the walls. It does so at four of the six that were calculated, one of them by only 0.07 eV, and the other two give no binding, since the vacancy hops. That too is weak, as it tests only a sign, and our rule for telling a hop was settled after those runs.", "doubts": ["Some of these results are doubtful; see the notes after them."], "wall_energy_mJ_per_m2": {"r²SCAN+rVV10": 251.2, "r²SCAN": 205.2, "PBEsol": 231.2, "LDA": 299.7, "HSE06": 191.1}, "energy_of_the_higher_form_that_the_plain_join_relaxed_to_mJ_per_m2": {"r²SCAN+rVV10": 263.8, "LDA": 308.3, "HSE06": 208.3}, "barrier_to_one_step_mJ_per_m2": {"r²SCAN+rVV10": 94.2, "r²SCAN": 106.8, "PBEsol": 102.9, "LDA": 85.9, "HSE06": 113.2}, "agreement": "The methods agree on the sign of the wall's energy, and span 36% of the largest value. The methods agree on the sign of the barrier, and span 24% of the largest value.", "frame": "The wall lies in the xy plane, with the domain A above it and B below, and a step moves it upwards, so that B grows. From the non-polar parent, A's cations are shifted against its anions towards +x, and B's towards −x, and at a 90° wall both towards +z as well. A row is a line of atoms along x.", "in_r²SCAN+rVV10": {"single_domain": {"lattice_Å": {"a": 5.356, "b": 5.14, "c": 5.005}, "tensile_stress_GPa": {"a": 8.1, "b": 8.8, "c": 0.0}, "change_of_polarisation_as_the_wall_passes_by_Berry_phases_µC_per_cm2": 92.3}, "expansion_across_the_wall_pm": 16, "offset_of_A's_cation_lattice_from_B's_along_x_and_y_pm": [-19, 41], "rows_across_the_wall": {"columns": "element, height above the wall (Å), shift along x (Å) from the middle of its four cations in the cubic parent", "rows": ["O -7.7 0.526", "O -7.7 0.529", "O -5.1 -0.004", "O -5.1 0.002", "O -2.6 0.442", "O -2.6 0.484", "O 0.0 0.000", "O 0.0 0.000", "O 2.6 -0.442", "O 2.6 -0.484", "O 5.1 0.004", "O 5.1 -0.002", "O 7.7 -0.526", "O 7.7 -0.529"]}, "bonds_and_charges": {"about": "An ion's neighbours are the counter-ions within 1.27 times the mean of its three shortest bonds.", "in_a_domain": {"O": {"least_and_most_Bader_charge": [-1.36, -1.34]}, "Hf": {"ions_by_number_of_neighbours": {"7": 2}, "shortest_mean_longest_bond_Å": [2.049, 2.164, 2.309], "least_and_most_Bader_charge": [2.73, 2.73]}, "Zr": {"ions_by_number_of_neighbours": {"7": 2}, "shortest_mean_longest_bond_Å": [2.048, 2.18, 2.318], "least_and_most_Bader_charge": [2.7, 2.7]}}, "within_2.9_Å_of_the_wall": {"O": {"least_and_most_Bader_charge": [-1.36, -1.34]}, "Hf": {"ions_by_number_of_neighbours": {"6": 2}, "shortest_mean_longest_bond_Å": [2.015, 2.103, 2.227], "least_and_most_Bader_charge": [2.72, 2.72]}, "Zr": {"ions_by_number_of_neighbours": {"7": 2}, "shortest_mean_longest_bond_Å": [2.097, 2.19, 2.409], "least_and_most_Bader_charge": [2.7, 2.7]}}, "the_same_at_the_top_of_the_step": {"O": {"least_and_most_Bader_charge": [-1.37, -1.34]}, "Hf": {"ions_by_number_of_neighbours": {"7": 2}, "shortest_mean_longest_bond_Å": [2.036, 2.195, 2.488], "least_and_most_Bader_charge": [2.73, 2.73]}, "Zr": {"ions_by_number_of_neighbours": {"7": 1, "8": 1}, "shortest_mean_longest_bond_Å": [2.038, 2.238, 2.565], "least_and_most_Bader_charge": [2.69, 2.69]}}}, "step": {"wall's_area_in_the_cell_Å2": 26.8, "images'_energies_meV": [0, 12, 47, 129, 157, 147, 157, 128, 47, 12, 0], "share_of_the_step's_dipole_by_formal_charges": [0.0, 0.03, 0.09, 0.24, 0.46, 0.49, 0.55, 0.76, 0.91, 0.96, 1.0], "furthest_move": "O, by 1.32 Å", "order": "The cell's 2 moving rows go together."}}, "in_r²SCAN": {"lattice_Å": {"a": 5.371, "b": 5.152, "c": 5.024}, "tensile_stress_GPa": {"a": 7.4, "b": 8.6, "c": 0.0}, "change_of_polarisation_as_the_wall_passes_by_Berry_phases_µC_per_cm2": 86.3}, "in_PBEsol": {"lattice_Å": {"a": 5.347, "b": 5.134, "c": 4.996}, "tensile_stress_GPa": {"a": 7.8, "b": 8.5, "c": 0.0}, "change_of_polarisation_as_the_wall_passes_by_Berry_phases_µC_per_cm2": 93.8}, "band_edges": {"about": "On the k-mesh, with the potentials lined up in the middles of the domains.", "r²SCAN+rVV10": {"gap_of_a_single_domain_eV": 4.489, "gap_of_the_cell_with_walls_eV": 4.472, "shifts_of_its_valence_and_conduction_edges_eV": [0.03, 0.01]}, "HSE06": {"gap_of_a_single_domain_eV": 5.594, "gap_of_the_cell_with_walls_eV": 5.569, "shifts_of_its_valence_and_conduction_edges_eV": [0.04, 0.02]}}, "structure_in_r²SCAN+rVV10": {"about": "The atoms within 5.5 Å of the plane where the domains were joined, in Å.", "cell": [[5.005, 0.0, 0.0], [0.0, 5.356, 0.0], [-0.106, 0.703, 56.819]], "atoms": ["O 1.333 1.004 -5.380", "O 3.857 1.304 -5.356", "O 1.339 3.671 -5.060", "O 3.864 3.982 -5.038", "Hf 0.097 2.341 -3.971", "Zr 2.590 -0.022 -4.021", "O 1.815 1.718 -2.943", "O 4.302 0.594 -2.912", "O 1.841 4.362 -2.385", "O 4.359 3.199 -2.283", "Hf 0.200 -0.331 -1.366", "Zr 2.573 2.638 -1.218", "O 1.321 1.005 -0.286", "O 3.691 1.701 0.296", "O 1.262 3.679 0.054", "O 3.749 4.383 -0.044", "Hf -0.194 3.037 1.377", "Zr 2.438 0.068 1.228", "O 0.709 2.112 2.923", "O 3.196 0.988 2.953", "O 0.652 4.863 2.293", "O 3.171 3.700 2.395", "Hf -0.091 0.365 3.982", "Zr 2.421 2.728 4.032", "O 1.154 1.402 5.367", "O 3.678 1.702 5.390", "O 1.147 4.080 5.048", "O 3.672 4.391 5.071"]}, "notes_on_the_results": {"doubts": ["A slid wall can step more cheaply by first undoing its slide. "]}, "run_times": ["r²SCAN+rVV10 relaxation of the unit cell in our DFT code, with starts or steps proposed by the learned potential PET-MAD, and its Berry phases, 4 runs (12 atoms): 55 to 108 s each on 8 vCPUs (AMD EPYC).", "r²SCAN+rVV10 relaxations and elastic bands of a clean wall in our DFT code, with starts or steps proposed by the learned potential PET-MAD and a rough term for long-range fields, 2 runs (132 atoms): 5,538 to 5,934 s each on 16 vCPUs (AMD EPYC).", "r²SCAN+rVV10 relaxation of a clean wall in our DFT code, with starts or steps proposed by the learned potential PET-MAD, 2 runs (132 atoms): 160 to 232 s each on 16 vCPUs (AMD EPYC).", "r²SCAN+rVV10 elastic band of a clean wall in our DFT code, with starts or steps proposed by the learned potential PET-MAD and a rough term for long-range fields (132 atoms): 1,531 s on 16 vCPUs (AMD EPYC).", "r²SCAN+rVV10 single points in our DFT code, with a search for lower electronic states (132 atoms): 1,686 s on 16 vCPUs (Intel Xeon 6975P-C).", "LDA relaxation of the unit cell in our DFT code, with starts or steps proposed by the learned potential PET-MAD, and its Berry phases, 2 runs (12 atoms): 55 to 66 s each on 8 vCPUs (AMD EPYC).", "LDA single points in our DFT code, with a search for lower electronic states (132 atoms): 390 s on 16 vCPUs (Intel Xeon 6975P-C).", "HSE06 relaxation of the unit cell in our DFT code, with starts or steps proposed by the learned potential PET-MAD, 2 runs (12 atoms): 60 to 121 s each on 8 vCPUs (AMD EPYC).", "HSE06 single points in our DFT code, with a search for lower electronic states (132 atoms): 195 s on one H100.", "r²SCAN relaxation of the unit cell in our DFT code, with starts or steps proposed by the learned potential PET-MAD, and its Berry phases, 4 runs (12 atoms): 61 to 93 s each on 8 vCPUs (AMD EPYC).", "r²SCAN relaxations and elastic bands of a clean wall in our DFT code, with starts or steps proposed by the learned potential PET-MAD and a rough term for long-range fields, 2 runs (132 atoms): 5,344 to 7,240 s each on 16 vCPUs (AMD EPYC).", "r²SCAN relaxation of a clean wall in our DFT code, with starts or steps proposed by the learned potential PET-MAD, 2 runs (132 atoms): 170 to 264 s each on 16 vCPUs (AMD EPYC).", "r²SCAN elastic band of a clean wall in our DFT code, with starts or steps proposed by the learned potential PET-MAD and a rough term for long-range fields (132 atoms): 2,938 s on 16 vCPUs (AMD EPYC 9755).", "r²SCAN single points in our DFT code, with a search for lower electronic states (132 atoms): 979 s on 16 vCPUs (AMD EPYC).", "PBEsol relaxation of the unit cell in our DFT code, with starts or steps proposed by the learned potential PET-MAD, and its Berry phases, 4 runs (12 atoms): 62 to 92 s each on 8 vCPUs (AMD EPYC, Intel Xeon).", "PBEsol relaxations and elastic bands of a clean wall in our DFT code, with starts or steps proposed by the learned potential PET-MAD and a rough term for long-range fields, 2 runs (132 atoms): 2,392 to 3,342 s each on 16 vCPUs (AMD EPYC).", "PBEsol relaxation of a clean wall in our DFT code, with starts or steps proposed by the learned potential PET-MAD, 2 runs (132 atoms): 106 to 183 s each on 16 vCPUs (AMD EPYC).", "PBEsol elastic band of a clean wall in our DFT code, with starts or steps proposed by the learned potential PET-MAD and a rough term for long-range fields (132 atoms): 1,003 s on 16 vCPUs (AMD EPYC).", "PBEsol single points in our DFT code, with a search for lower electronic states (132 atoms): 269 s on 16 vCPUs (AMD EPYC)."]}